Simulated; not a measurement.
{"step": "Al(CH3)3* → Al(CH3)2* + CH3*", "covered_by": "Al*, 6 in the cell, or 5.4 a nm²", "face": "Mo(321)", "about": "Part of a network of reactions for the thermal atomic layer deposition of Mo on itself. The slab was cut from the crystal at rev-vdW-DF2's lattice (a = 3.149 Å), and is 8.2 Å thick, with its lowest 45% of atoms held. It has narrow (110) terraces, between close-packed steps. In rev-vdW-DF2's tests of this slab with Cl, CO and an adatom, a finer k-mesh than the energies' moved an energy of adsorption by up to 0.02 eV (0.9%), a wider cell (where the site was the same) by 0.010 eV (0.5%), and more held layers by 0.007 eV (0.4%), where the percentages are of those energies' mean size.", "method": "Plane-wave PAW DFT in our DFT code. rev-vdW-DF2 made the structures and vibrations, from starts that learned potentials proposed, and r²SCAN+rVV10, optB88-vdW and RPBE are single points on those structures. optB88-vdW is close kin to rev-vdW-DF2, so their agreement shows little. RPBE has no dispersion, so it binds large fragments too weakly, to the slab and to each other. A star marks what is adsorbed. Energies are electronic, with no zero-point energy unless they say so. PET-MAD ran with D3 dispersion. The slab is Mo66, with its lowest 30 atoms held, in a cell of 1.11 nm² by 27.5 Å, with a dipole correction. Its k-mesh is 2×2 shifted for structures and 3×3 for energies, which are extrapolated from a Gaussian smearing of 0.2 eV. Each energy had a search for lower electronic states. rev-vdW-DF2's also tested for a magnet, and the other methods have spin only where it found one. In a bond or a structure the slab's atoms are marked (s) and the layer's (l), and z is from the slab's highest atom under the layer alone. Atoms count as bonded within 1.22 times the sum of their covalent radii plus 0.1 Å, and hollows of different stacking aren't told apart. Wavenumbers are with the slab held still, so by the reduced mass the stretch of a bond to one of its atoms is too low, by up to about half where that atom is much the lighter. The layer is held still too, so the stretch of a heavy atom's bond to one of its light atoms can be several times too low. The layer serves as the surface. Its atoms stay near their places in the lowest arrangement found in which all touch the slab, and none of the slab's moves by over about 1.8 Å. Each energy is taken against that layer alone. Whatever the equation names is added to the whole layer. Whether such a layer would form, or last at a process's temperature, isn't tested here. Each reactant and product is at its lowest found, in a cell of its own with the whole layer.", "the_layer_alone_in_rev-vdW-DF2": {"copies_by_their_bonds": {"Al to 6 Mo": 6}, "contacts_of_bonding_length_between_copies": {"Al–Al": 6}}, "search": "The learned potential PET-MAD began 18 scans and 40 guesses with the bonds half made, and refined the lowest. DFT tried 3 of its lowest paths, and a lower one may exist. Moves between sites are taken to be faster than the step.", "known_errors": ["Against 15 barriers of small molecules on Ru, Rh, Ir and NiAl, derived from measurements (three are those of functionals that match molecular beams, one of them RPBE), the mean absolute error was 0.41 eV (46% of the mean size) in rev-vdW-DF2, 0.50 (55%) in r²SCAN+rVV10, 0.35 (39%) in optB88-vdW and 0.16 (18%) in RPBE. On average rev-vdW-DF2 put the 7 from the gas 0.56 eV (77%) too low, the 5 splittings on the surface 0.29 eV (31%) too low and the 3 recombinations 0.28 eV (22%) too high. In rev-vdW-DF2, 29 differences between them of over 0.2 eV (0.87 on average) were 58% off, and 86% had the right sign. So rev-vdW-DF2 missed our pass mark (0.2 eV and 25%, with differences under 50% off and 85% right in sign). RPBE met it. Trends between faces are barely tested. No measured case had a halogen, a precursor or a large ligand, or was on Mo or a silicide.", "In all 26 whole reactions that were checked against tabulated enthalpies (of metal halides, carbonyls and RuO₄), all four methods put the way from the gaseous precursor to the film too far uphill, by a mean 1.6 to 1.9 eV a molecule (47% to 57% of the mean size). Their spread doesn't show this error, and how it's shared among the steps is unknown.", "That check is of clean faces. Among spectators only two values were checked, water's binding among O on Ru and CO's barrier to burning among O on Rh (with 0.44 of a layer, against the measured 0.5), and the mean absolute error was 0.18 eV (20% of the mean size) in rev-vdW-DF2, 0.33 (37%) in r²SCAN+rVV10, 0.18 (21%) in optB88-vdW and 0.27 (30%) in RPBE. These are too few for a pass.", "A lower arrangement may exist. A fragment that is no step's reactant has seldom had such a start.", "Of 161 random states and tops on covered faces, a search twice as long from another seed found one lower by over 0.1 eV for 29 (18%), by 1.12 eV at most, and only a higher one for 25. It found one for 1 of the 2 that had none.", "In 14 random cases with no spin in the narrower cells, VASP's r²SCAN+rVV10 gave the saddles' heights over their two ends within 0.008 eV of this program's on average (1.0% of their mean size), and 0.04 eV at worst."], "outcome": "The top is a saddle that was converged on DFT's forces, with a negative curvature along its mode. DFT relaxations from its two sides gave the structures before and after it. Those could stop at 0.05 eV/Å, so either may be a shelf and no true minimum.", "top_above_the_reactants_eV": {"covered": {"rev-vdW-DF2": 0.02, "r²SCAN+rVV10": 0.02, "optB88-vdW": 0.04, "RPBE": 0.05, "range": "0.03 eV, of values near zero (0.02 eV without RPBE)"}, "clean": {"rev-vdW-DF2": 0.01, "r²SCAN+rVV10": -0.02, "optB88-vdW": 0.04, "RPBE": 0.11}}, "top_above_the_free_molecule_eV": {"covered": {"rev-vdW-DF2": -1.6, "r²SCAN+rVV10": -1.83, "optB88-vdW": -1.48, "RPBE": -0.32, "range": "1.51 eV, 115% of their mean size (0.35 eV without RPBE)", "signs": "agree"}, "clean": {"rev-vdW-DF2": -2.46, "r²SCAN+rVV10": -2.86, "optB88-vdW": -2.33, "RPBE": -1.18}}, "rise_of_the_top_from_the_clean_face_eV": {"rev-vdW-DF2": 0.86, "r²SCAN+rVV10": 1.04, "optB88-vdW": 0.85, "RPBE": 0.87, "range": "0.19 eV, 21% of their mean size (0.19 eV without RPBE)", "signs": "agree"}, "rates": {"about": "By transition-state theory, at kT/h over the highest in free energy of the top and the two sides, with no tunnelling, diffusion or count of equivalent paths. Where two fragments meet, a constant is per site, and is to be multiplied by both coverages. The adsorbate's atoms vibrate harmonically on a rigid slab, with imaginary modes and those under 50 cm⁻¹ raised to that, which understates the entropy of what is loosely bound. They leave out the layer's own vibrations and the entropy of its arrangements. The products apart have no energy here, so no rise to them is counted.", "°C": [200, 300, 400], "forward": {"rev-vdW-DF2_zero_point_change_to_the_top_eV": -0.01, "rev-vdW-DF2_prefactor_over_the_top_at_300_°C_per_s": "3.9e+12", "log10_rate_constant_per_s": {"rev-vdW-DF2": [12.4, 12.5, 12.5], "r²SCAN+rVV10": [12.5, 12.5, 12.5], "optB88-vdW": [12.3, 12.4, 12.4], "RPBE": [12.2, 12.3, 12.3], "range": [0.3, 0.2, 0.2], "range_without_RPBE": [0.2, 0.1, 0.1]}}, "from_the_gas": {"about": "Of an ideal gas that is trapped at every collision, and then either leaves or takes this step, on 15 sites a nm².", "collisions_per_site_and_s_at_10_Pa": [9500.0, 8600.0, 8000.0], "log10_chance_per_collision": {"rev-vdW-DF2": [0.0, 0.0, 0.0], "r²SCAN+rVV10": [0.0, 0.0, 0.0], "optB88-vdW": [0.0, 0.0, 0.0], "RPBE": [-3.3, -3.8, -4.1], "range": [3.3, 3.8, 4.1], "range_without_RPBE": [0.0, 0.0, 0.0]}}}, "in_rev-vdW-DF2": {"apart": {"Al(CH3)3*": "Al to 1 Al and 3 Mo; C to 1 Mo (×2)"}, "along_the_path": {"before": {"eV_against_the_top_on_the_structures_mesh": -0.02, "parting_Al1–C10_Å": 2.09, "bonded": "Al to 1 Al and 3 Mo; C to 1 Mo (×2)"}, "top": {"eV_against_the_top_on_the_structures_mesh": 0.0, "parting_Al1–C10_Å": 2.21, "bonded": "Al to 1 Al and 3 Mo; C to 1 Mo (×2)"}, "after": {"eV_against_the_top_on_the_structures_mesh": -0.88, "parting_Al1–C10_Å": 2.82, "bonded": "Al to 1 Al and 4 Mo; C to 2 Mo (×2); H to 1 Mo (×2)"}}, "at_the_top": {"bonds_to_the_slab_Å": {"Al1–Mo(s)": [2.77, 2.77, 2.81], "Al1–Al(l)": [3.06], "C6–Mo(s)": [2.44], "C10–Mo(s)": [2.43]}, "own_bonds_Å": {"Al1–C2": 2.0, "Al1–C6": 2.09, "Al1–C10": 2.21}, "bader_charge_e": -0.23, "bader_charges_e": {"Al1": 1.83, "C2": -0.68, "C6": -0.7, "C10": -0.64}, "work_function_eV": {"the_layer_alone": 4.58, "with_it": 4.35}, "wavenumbers_cm-1": "147i 92 119 135 160 162 174 201 210 248 296 311 351 425 453 505 578 620 629 644 662 1170 1172 1184 1325 1337 1371 1375 1391 1397 2759 2768 2893 2901 2932 2959 2979 2993 3001", "structure_Å": "Al1 0.00 0.00 1.90; C2 -0.70 -0.97 3.51; H3 -1.76 -0.75 3.69; H4 -0.59 -2.07 3.50; H5 -0.13 -0.61 4.39; C6 -0.44 1.93 2.57; H7 -1.45 1.69 2.95; H8 -0.53 2.99 2.23; H9 0.27 1.99 3.41; C10 2.09 -0.59 2.31; H11 3.17 -0.81 2.11; H12 2.16 0.06 3.20; H13 1.68 -1.56 2.61; Mo(s) -0.96 -0.15 -0.70; Mo(s) 0.09 2.24 0.21; Mo(s) 2.08 0.43 0.11; Al(l) -1.17 -2.63 0.85"}}, "notes": ["The clean face's top is no saddle."], "doubts": ["Some of these results are doubtful; see the notes after them."], "notes_on_the_results": {"doubts": ["In rev-vdW-DF2 1 of 4 starts of Al(CH3)3* didn't stay as they were. The lowest of those became Al(CH3)* + 2 CH3*, 0.68 eV below the given state, which may be short-lived.", "On PET-MAD 27 of 112 starts of Al(CH3)3* broke up, so it may split as it lands. Its state is only the lowest that stayed whole.", "In rev-vdW-DF2 1 of 5 starts of Al(CH3)3* on the clean face didn't stay as they were. The lowest of those became Al(CH3)2* + CH3*, 0.77 eV below the given state, which may be short-lived."]}, "run_times": ["a search for a fragment's layers with the learned potential PET-MAD (90 atoms): 1,869 s on 16 vCPUs (AMD EPYC).", "anneals by molecular dynamics, and relaxations with a learned potential, and not DFT (72 atoms): 137 s on one shared H100.", "relaxations with a learned potential, and not DFT (72 atoms): 1 s on one shared H100.", "rev-vdW-DF2 relaxation of a slab in our DFT code, 3 runs (72 atoms): 75 to 141 s each on 16 vCPUs (AMD EPYC, Intel Xeon).", "rev-vdW-DF2 single point on a slab in our DFT code, with a search for lower electronic states, 4 runs (72 to 85 atoms): 32 to 1,358 s each on 16 vCPUs (AMD EPYC, Intel Xeon).", "a search for a fragment's poses with the learned potential PET-MAD (85 atoms): 832 s on 16 vCPUs (Intel Xeon).", "a search for a step's saddles with the learned potential PET-MAD (85 atoms): 1,164 s on 16 vCPUs (AMD EPYC).", "rev-vdW-DF2 search for a saddle and its ends in our DFT code, with the learned potential PET-MAD choosing the steps (85 atoms): 900 s on 16 vCPUs (Intel Xeon).", "r²SCAN+rVV10 single point on a slab in our DFT code, with a search for lower electronic states, 2 runs (72 to 85 atoms): 295 to 383 s each on 16 vCPUs (Intel Xeon).", "optB88-vdW single point on a slab in our DFT code, with a search for lower electronic states, 2 runs (72 to 85 atoms): 50 to 77 s each on 16 vCPUs (AMD EPYC).", "RPBE single point on a slab in our DFT code, with a search for lower electronic states, 2 runs (72 to 85 atoms): 46 to 149 s each on 16 vCPUs (AMD EPYC, Intel Xeon).", "rev-vdW-DF2 force constants of an adsorbate by finite differences in our DFT code, 3 runs (85 atoms): 451 to 1,368 s each on 16 vCPUs (AMD EPYC, Intel Xeon)."]}